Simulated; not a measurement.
{"material": "amorphous Al₀.₅Ti₀.₅O₁.₂₇N₀.₃₂ on GaN", "family": "amorphous insulators on GaN and silicon carbide", "design": {"channel": "GaN", "host": "Ti", "guest": "Al", "share": 0.5, "nitrogen": 0.2}, "what": "one periodic stack of amorphous Al₀.₅Ti₀.₅O₁.₂₇N₀.₃₂ and GaN(0001), with two interfaces", "formula": "Al23Ga120Ti23H18N137O64", "method": "Quenched from the melt with the learned potential PET-MAD, and partly relaxed in r²SCAN with the channel's inner planes held. The barriers use this stack's line-up, HSE06 edges for the channel, and dielectric-dependent PBE0 edges for the vibrating glass. The channel is two mirrored halves, whose backs are capped with hydrogen and face each other across a gap.", "check_against_measurements": {"summary": "Barriers for holes were compared with 18 photoemission values from three groups, mostly of simple oxides on GaN. A change of insulator within one group's values was 0.63 eV off, against 1.03 eV for predicting no change, but among the metal oxides alone it was hardly better than predicting no change. Barriers for electrons failed the same check (1.6 eV off, no better than no change), and oxynitrides, the interface's own dipole and the other properties are unchecked.", "properties": {"barrier for holes": {"bar": "missed, with an error in a change of 0.63 eV, where 0.5 was allowed and predicting no change gives 1.03", "least_change_taken_as_resolved": "0.65 eV"}}, "failed": {"barrier for electrons": "an error in a change of 1.63 eV, against a bar of 0.50 and 1.60 for predicting no change"}}, "known_limit": "Against 12 measured cases on GaN and SiC, ten of this method's conduction edges were within about 0.8 eV, as often high as low. MgO's was about 3 eV too low, and that of an oxide of Al and Ti 1.5 eV too high. So a change in the barrier for electrons between insulators was no better than predicting none.", "caveats": ["By our own rule, a cell is partly crystallised if its cations' strongest Bragg peak is over half a perfect crystal's. Glassy ones have 0.15 to 0.4 of it, and some lie between.", "The hybrid's gaps of these glasses can miss those of real films by about 2 eV either way. Silica's is 9.9 eV against a measured 8.9 (Afanas'ev and Stesmans, 2000), and MgO's barriers on GaN are 2.3 eV for holes and 0.1 for electrons, against a measured 1.2 and 2.8 (Supardan and colleagues, 2019)."], "why_null": "On GaN, this method put the conduction edge about 3 eV too low for MgO, and 1.5 eV too high for an oxide of Al and Ti, so it gives no barrier for electrons for insulators like those.", "against_photoemission": "This very pair wasn't compared. In the check's Al₀.₆₄Ti₀.₃₆O₁.₆₈ on GaN, the insulator's conduction edge over the channel's valence edge is 1.55 eV above one group's measured value, and the barrier for holes is 0.66 eV above one group's measured value. Nitrogen moves the valence edge, and this design may miss by another amount.", "quench_ps": 14.4, "partly_crystallised": false, "strongest_bragg_peak_of_the_cations": 0.287, "barriers_ev": {"electrons": null, "holes": 0.333}, "r2scan_gap_at_one_k_point_ev": 0.963, "largest_force_left_ev_angstrom": 0.083, "structure_from_learned_potential": {"lattice_angstrom": [[9.567, 5.524, 0.0], [-9.567, 5.524, 0.0], [0.0, 0.0, 45.854]], "sites_fractional": [["Ga", 0.994, 0.5014, 0.6114], ["Ga", 0.1644, 0.8415, 0.6127], ["Ga", 0.9965, 0.0032, 0.6107], ["Ga", 0.1625, 0.3373, 0.6114], ["Ga", 0.3317, 0.6692, 0.6118], ["Ga", 0.3314, 0.1715, 0.6116], ["Ga", 0.4956, 0.5038, 0.611], ["Ga", 0.6668, 0.839, 0.6123], ["Ga", 0.4958, 0.004, 0.6128], ["Ga", 0.6635, 0.3385, 0.6075], ["Ga", 0.833, 0.6729, 0.6105], ["Ga", 0.8274, 0.1679, 0.6125], ["N", 0.1647, 0.6714, 0.5999], ["N", 0.3312, 0.0034, 0.5977], ["N", 0.1637, 0.1708, 0.5984], ["N", 0.3293, 0.5036, 0.5973], ["N", 0.4973, 0.8369, 0.5985], ["N", 0.4961, 0.3384, 0.5966], ["N", 0.6641, 0.6706, 0.5985], ["N", 0.831, 0.004, 0.5971], ["N", 0.6616, 0.1682, 0.5973], ["N", 0.831, 0.5061, 0.5963], ["N", 0.999, 0.8379, 0.5972], ["N", 0.9947, 0.3347, 0.5982], ["Ga", 0.1667, 0.6677, 0.5559], ["Ga", 0.3334, 0.0003, 0.5554], ["Ga", 0.1665, 0.1672, 0.5553], ["Ga", 0.3329, 0.5005, 0.5549], ["Ga", 0.4999, 0.8341, 0.5556], ["Ga", 0.4989, 0.3337, 0.5545], ["Ga", 0.6664, 0.6673, 0.5553], ["Ga", 0.8329, 0.0005, 0.555], ["Ga", 0.666, 0.1658, 0.5549], ["Ga", 0.8336, 0.5012, 0.5543], ["Ga", 0.0004, 0.834, 0.5549], ["Ga", 0.9989, 0.333, 0.5554], ["N", 0.0, 0.5, 0.5413], ["N", 0.1667, 0.8333, 0.5413], ["N", 0.0, 0.0, 0.5413], ["N", 0.1667, 0.3333, 0.5413], ["N", 0.3333, 0.6667, 0.5413], ["N", 0.3333, 0.1667, 0.5413], ["N", 0.5, 0.5, 0.5413], ["N", 0.6667, 0.8333, 0.5413], ["N", 0.5, 0.0, 0.5413], ["N", 0.6667, 0.3333, 0.5413], ["N", 0.8333, 0.6667, 0.5413], ["N", 0.8333, 0.1667, 0.5413], ["Ga", 0.0, 0.5, 0.4986], ["Ga", 0.1667, 0.8333, 0.4986], ["Ga", 0.0, 0.0, 0.4986], ["Ga", 0.1667, 0.3333, 0.4986], ["Ga", 0.3333, 0.6667, 0.4986], ["Ga", 0.3333, 0.1667, 0.4986], ["Ga", 0.5, 0.5, 0.4986], ["Ga", 0.6667, 0.8333, 0.4986], ["Ga", 0.5, 0.0, 0.4986], ["Ga", 0.6667, 0.3333, 0.4986], ["Ga", 0.8333, 0.6667, 0.4986], ["Ga", 0.8333, 0.1667, 0.4986], ["N", 0.1667, 0.6667, 0.4846], ["N", 0.3333, 1.0, 0.4846], ["N", 0.1667, 0.1667, 0.4846], ["N", 0.3333, 0.5, 0.4846], ["N", 0.5, 0.8333, 0.4846], ["N", 0.5, 0.3333, 0.4846], ["N", 0.6667, 0.6667, 0.4846], ["N", 0.8333, 1.0, 0.4846], ["N", 0.6667, 0.1667, 0.4846], ["N", 0.8333, 0.5, 0.4846], ["N", 0.0, 0.8333, 0.4846], ["N", 1.0, 0.3333, 0.4846], ["Ga", 0.1667, 0.6667, 0.442], ["Ga", 0.3333, 1.0, 0.442], ["Ga", 0.1667, 0.1667, 0.442], ["Ga", 0.3333, 0.5, 0.442], ["Ga", 0.5, 0.8333, 0.442], ["Ga", 0.5, 0.3333, 0.442], ["Ga", 0.6667, 0.6667, 0.442], ["Ga", 0.8333, 1.0, 0.442], ["Ga", 0.6667, 0.1667, 0.442], ["Ga", 0.8333, 0.5, 0.442], ["Ga", 0.0, 0.8333, 0.442], ["Ga", 1.0, 0.3333, 0.442], ["N", 0.0, 0.5, 0.428], ["N", 0.1667, 0.8333, 0.428], ["N", 0.0, 0.0, 0.428], ["N", 0.1667, 0.3333, 0.428], ["N", 0.3333, 0.6667, 0.428], ["N", 0.3333, 0.1667, 0.428], ["N", 0.5, 0.5, 0.428], ["N", 0.6667, 0.8333, 0.428], ["N", 0.5, 0.0, 0.428], ["N", 0.6667, 0.3333, 0.428], ["N", 0.8333, 0.6667, 0.428], ["N", 0.8333, 0.1667, 0.428], ["Ga", 0.0, 0.5, 0.3853], ["Ga", 0.1667, 0.8333, 0.3853], ["Ga", 0.0, 0.0, 0.3853], ["Ga", 0.1667, 0.3333, 0.3853], ["Ga", 0.3333, 0.6667, 0.3853], ["Ga", 0.3333, 0.1667, 0.3853], ["Ga", 0.5, 0.5, 0.3853], ["Ga", 0.6667, 0.8333, 0.3853], ["Ga", 0.5, 0.0, 0.3853], ["Ga", 0.6667, 0.3333, 0.3853], ["Ga", 0.8333, 0.6667, 0.3853], ["Ga", 0.8333, 0.1667, 0.3853], ["N", 0.1667, 0.6667, 0.3714], ["N", 0.3333, 1.0, 0.3714], ["N", 0.1667, 0.1667, 0.3714], ["N", 0.3333, 0.5, 0.3714], ["N", 0.5, 0.8333, 0.3714], ["N", 0.5, 0.3333, 0.3714], ["N", 0.6667, 0.6667, 0.3714], ["N", 0.8333, 1.0, 0.3714], ["N", 0.6667, 0.1667, 0.3714], ["N", 0.8333, 0.5, 0.3714], ["N", 0.0, 0.8333, 0.3714], ["N", 1.0, 0.3333, 0.3714], ["H", 0.3333, 1.0, 0.3491], ["H", 0.1667, 0.1667, 0.3491], ["H", 0.3333, 0.5, 0.3491], ["H", 0.5, 0.8333, 0.3491], ["H", 0.6667, 0.6667, 0.3491], ["H", 0.6667, 0.1667, 0.3491], ["H", 0.8333, 0.5, 0.3491], ["H", 0.0, 0.8333, 0.3491], ["H", 1.0, 0.3333, 0.3491], ["Ga", 0.0059, 0.5047, 0.0004], ["Ga", 0.1692, 0.8326, 0.9971], ["Ga", 0.0054, 0.0053, 0.0018], ["Ga", 0.1594, 0.3256, 0.9983], ["Ga", 0.3382, 0.6719, 0.9971], ["Ga", 0.3385, 0.1733, 0.999], ["Ga", 0.4979, 0.5015, 0.0003], ["Ga", 0.6712, 0.8409, 0.0009], ["Ga", 0.5057, 0.0077, 0.9989], ["Ga", 0.6677, 0.3378, 0.9995], ["Ga", 0.8345, 0.6685, 0.008], ["Ga", 0.8364, 0.1795, 0.9973], ["N", 0.1722, 0.6698, 0.0135], ["N", 0.333, 0.0014, 0.0125], ["N", 0.172, 0.1679, 0.0153], ["N", 0.328, 0.4991, 0.0125], ["N", 0.5041, 0.8388, 0.0137], ["N", 0.5031, 0.3388, 0.0143], ["N", 0.6671, 0.6702, 0.0144], ["N", 0.8377, 0.0102, 0.0128], ["N", 0.6691, 0.1727, 0.0144], ["N", 0.8367, 0.5026, 0.0147], ["N", 0.0036, 0.8339, 0.0145], ["N", 0.0007, 0.3374, 0.0139], ["Ga", 0.1681, 0.6674, 0.0559], ["Ga", 0.3333, 0.0003, 0.0554], ["Ga", 0.1686, 0.1679, 0.0569], ["Ga", 0.3312, 0.4997, 0.0555], ["Ga", 0.4996, 0.8341, 0.0561], ["Ga", 0.5002, 0.3334, 0.0565], ["Ga", 0.6648, 0.6668, 0.0576], ["Ga", 0.8341, 0.0026, 0.0561], ["Ga", 0.6671, 0.1669, 0.0563], ["Ga", 0.8336, 0.4979, 0.0575], ["Ga", 0.0031, 0.8351, 0.0574], ["Ga", 1.0, 0.333, 0.0562], ["N", 0.0, 0.5, 0.0706], ["N", 0.1667, 0.8333, 0.0706], ["N", 0.0, 0.0, 0.0706], ["N", 0.1667, 0.3333, 0.0706], ["N", 0.3333, 0.6667, 0.0706], ["N", 0.3333, 0.1667, 0.0706], ["N", 0.5, 0.5, 0.0706], ["N", 0.6667, 0.8333, 0.0706], ["N", 0.5, 0.0, 0.0706], ["N", 0.6667, 0.3333, 0.0706], ["N", 0.8333, 0.6667, 0.0706], ["N", 0.8333, 0.1667, 0.0706], ["Ga", 0.0, 0.5, 0.1133], ["Ga", 0.1667, 0.8333, 0.1133], ["Ga", 0.0, 0.0, 0.1133], ["Ga", 0.1667, 0.3333, 0.1133], ["Ga", 0.3333, 0.6667, 0.1133], ["Ga", 0.3333, 0.1667, 0.1133], ["Ga", 0.5, 0.5, 0.1133], ["Ga", 0.6667, 0.8333, 0.1133], ["Ga", 0.5, 0.0, 0.1133], ["Ga", 0.6667, 0.3333, 0.1133], ["Ga", 0.8333, 0.6667, 0.1133], ["Ga", 0.8333, 0.1667, 0.1133], ["N", 0.1667, 0.6667, 0.1272], ["N", 0.3333, 1.0, 0.1272], ["N", 0.1667, 0.1667, 0.1272], ["N", 0.3333, 0.5, 0.1272], ["N", 0.5, 0.8333, 0.1272], ["N", 0.5, 0.3333, 0.1272], ["N", 0.6667, 0.6667, 0.1272], ["N", 0.8333, 1.0, 0.1272], ["N", 0.6667, 0.1667, 0.1272], ["N", 0.8333, 0.5, 0.1272], ["N", 0.0, 0.8333, 0.1272], ["N", 1.0, 0.3333, 0.1272], ["Ga", 0.1667, 0.6667, 0.1699], ["Ga", 0.3333, 1.0, 0.1699], ["Ga", 0.1667, 0.1667, 0.1699], ["Ga", 0.3333, 0.5, 0.1699], ["Ga", 0.5, 0.8333, 0.1699], ["Ga", 0.5, 0.3333, 0.1699], ["Ga", 0.6667, 0.6667, 0.1699], ["Ga", 0.8333, 1.0, 0.1699], ["Ga", 0.6667, 0.1667, 0.1699], ["Ga", 0.8333, 0.5, 0.1699], ["Ga", 0.0, 0.8333, 0.1699], ["Ga", 1.0, 0.3333, 0.1699], ["N", 0.0, 0.5, 0.1839], ["N", 0.1667, 0.8333, 0.1839], ["N", 0.0, 0.0, 0.1839], ["N", 0.1667, 0.3333, 0.1839], ["N", 0.3333, 0.6667, 0.1839], ["N", 0.3333, 0.1667, 0.1839], ["N", 0.5, 0.5, 0.1839], ["N", 0.6667, 0.8333, 0.1839], ["N", 0.5, 0.0, 0.1839], ["N", 0.6667, 0.3333, 0.1839], ["N", 0.8333, 0.6667, 0.1839], ["N", 0.8333, 0.1667, 0.1839], ["Ga", 0.0, 0.5, 0.2266], ["Ga", 0.1667, 0.8333, 0.2266], ["Ga", 0.0, 0.0, 0.2266], ["Ga", 0.1667, 0.3333, 0.2266], ["Ga", 0.3333, 0.6667, 0.2266], ["Ga", 0.3333, 0.1667, 0.2266], ["Ga", 0.5, 0.5, 0.2266], ["Ga", 0.6667, 0.8333, 0.2266], ["Ga", 0.5, 0.0, 0.2266], ["Ga", 0.6667, 0.3333, 0.2266], ["Ga", 0.8333, 0.6667, 0.2266], ["Ga", 0.8333, 0.1667, 0.2266], ["N", 0.1667, 0.6667, 0.2405], ["N", 0.3333, 1.0, 0.2405], ["N", 0.1667, 0.1667, 0.2405], ["N", 0.3333, 0.5, 0.2405], ["N", 0.5, 0.8333, 0.2405], ["N", 0.5, 0.3333, 0.2405], ["N", 0.6667, 0.6667, 0.2405], ["N", 0.8333, 1.0, 0.2405], ["N", 0.6667, 0.1667, 0.2405], ["N", 0.8333, 0.5, 0.2405], ["N", 0.0, 0.8333, 0.2405], ["N", 1.0, 0.3333, 0.2405], ["H", 0.3333, 1.0, 0.2628], ["H", 0.1667, 0.1667, 0.2628], ["H", 0.3333, 0.5, 0.2628], ["H", 0.5, 0.8333, 0.2628], ["H", 0.6667, 0.6667, 0.2628], ["H", 0.6667, 0.1667, 0.2628], ["H", 0.8333, 0.5, 0.2628], ["H", 0.0, 0.8333, 0.2628], ["H", 1.0, 0.3333, 0.2628], ["Ti", 0.8282, 0.0044, 0.6717], ["O", 0.3182, 0.8978, 0.8464], ["Ti", 0.8654, 0.9287, 0.9363], ["N", 0.1769, 0.7511, 0.7426], ["O", 0.6586, 0.4741, 0.6961], ["O", 0.86, 0.1663, 0.8017], ["Ti", 0.6253, 0.332, 0.7245], ["Ti", 0.6914, 0.0796, 0.9283], ["O", 0.2192, 0.976, 0.7061], ["N", 0.344, 0.2037, 0.9574], ["O", 0.989, 0.5038, 0.9601], ["N", 0.3491, 0.185, 0.6524], ["O", 0.8505, 0.115, 0.7097], ["O", 0.8086, 0.2166, 0.9587], ["O", 0.3512, 0.3654, 0.6982], ["Al", 0.2806, 0.4742, 0.7951], ["O", 0.6987, 0.869, 0.813], ["O", 0.6173, 0.0012, 0.8563], ["Ti", 0.8714, 0.2896, 0.7262], ["O", 0.9824, 0.0275, 0.8056], ["O", 0.686, 0.2393, 0.9127], ["Al", 0.5914, 0.0943, 0.7704], ["O", 0.4007, 0.7225, 0.756], ["O", 0.3573, 0.6696, 0.6541], ["O", 0.8824, 0.997, 0.8587], ["N", 0.5157, 0.0356, 0.9579], ["N", 0.905, 0.8958, 0.7037], ["Al", 0.2617, 0.9456, 0.7429], ["Ti", 0.2237, 0.6182, 0.7478], ["Ti", 0.1726, 0.7766, 0.8701], ["O", 0.9686, 0.325, 0.8416], ["Al", 0.0632, 0.5985, 0.8128], ["O", 0.869, 0.941, 0.7566], ["N", 0.8232, 0.7957, 0.9086], ["Ti", 0.4785, 0.1682, 0.9366], ["Ti", 0.0062, 0.19, 0.8308], ["O", 0.244, 0.5137, 0.7105], ["O", 0.1717, 0.3745, 0.6514], ["Ti", 0.5261, 0.7215, 0.9364], ["O", 0.6641, 0.3458, 0.6487], ["O", 0.6743, 0.3647, 0.9601], ["O", 0.0903, 0.2239, 0.7344], ["Al", 0.9595, 0.0568, 0.7275], ["Ti", 0.3414, 0.0424, 0.6752], ["O", 0.4257, 0.4128, 0.8533], ["N", 0.4884, 0.0027, 0.656], ["O", 0.8734, 0.6669, 0.7512], ["O", 0.0702, 0.0488, 0.9114], ["N", 0.5035, 0.1992, 0.6969], ["O", 0.478, 0.5685, 0.9079], ["O", 0.6584, 0.9783, 0.7649], ["O", 0.63, 0.7014, 0.7447], ["N", 0.8783, 0.4696, 0.8005], ["Al", 0.5443, 0.5504, 0.8743], ["O", 0.8529, 0.6866, 0.6515], ["O", 0.0102, 0.8043, 0.873], ["O", 0.5127, 0.1962, 0.862], ["O", 0.0196, 0.9748, 0.9628], ["Ti", 0.9938, 0.8374, 0.6752], ["N", 0.7994, 0.1494, 0.6537], ["O", 0.6131, 0.7132, 0.8553], ["Al", 0.8095, 0.9962, 0.7877], ["O", 0.1925, 0.3173, 0.8148], ["Ti", 0.3822, 0.8714, 0.9337], ["Ti", 0.1104, 0.9671, 0.8038], ["Ti", 0.4967, 0.0534, 0.843], ["O", 0.1687, 0.9935, 0.7677], ["O", 0.6993, 0.6165, 0.7962], ["Al", 0.962, 0.9315, 0.8836], ["O", 0.4972, 0.529, 0.9607], ["Ti", 0.3103, 0.4913, 0.6729], ["N", 0.6684, 0.859, 0.6537], ["O", 0.435, 0.0342, 0.7534], ["N", 0.9143, 0.5419, 0.9099], ["N", 0.379, 0.7132, 0.9568], ["O", 0.9998, 0.4752, 0.7369], ["N", 0.5444, 0.8813, 0.9165], ["O", 0.3363, 0.4423, 0.76], ["O", 0.0927, 0.2393, 0.9631], ["O", 0.7169, 0.2461, 0.7494], ["O", 0.4687, 0.49, 0.6514], ["Al", 0.8139, 0.7812, 0.7371], ["O", 0.5138, 0.3325, 0.9107], ["Al", 0.619, 0.6881, 0.8174], ["Ti", 0.478, 0.3419, 0.6745], ["O", 0.608, 0.1531, 0.8076], ["Al", 0.6423, 0.3384, 0.8828], ["Al", 0.7005, 0.9045, 0.852], ["O", 0.2363, 0.3077, 0.9185], ["Al", 0.5343, 0.5384, 0.767], ["N", 0.8551, 0.0777, 0.9172], ["Al", 0.823, 0.381, 0.9407], ["Al", 0.2496, 0.3665, 0.7278], ["Al", 0.8559, 0.6189, 0.7899], ["Al", 0.851, 0.6545, 0.8944], ["O", 0.955, 0.502, 0.6502], ["O", 0.2124, 0.7357, 0.9073], ["O", 0.1779, 0.558, 0.7903], ["O", 0.0252, 0.7504, 0.8047], ["Ti", 0.0505, 0.2304, 0.9037], ["O", 0.4616, 0.5815, 0.8005], ["O", 0.0156, 0.3669, 0.8988], ["Ti", 0.5064, 0.8429, 0.6694], ["N", 0.0886, 0.6082, 0.8522], ["O", 0.9699, 0.9857, 0.6513], ["Ti", 0.8337, 0.516, 0.6729], ["Ti", 0.6675, 0.1953, 0.6687], ["Al", 0.5663, 0.8265, 0.7433], ["Al", 0.96, 0.4581, 0.8754], ["O", 0.9627, 0.6678, 0.6968], ["O", 0.1669, 0.7984, 0.9577], ["Al", 0.9984, 0.6375, 0.7325], ["O", 0.5489, 0.8627, 0.7067], ["N", 0.7927, 0.3404, 0.6975], ["Ti", 0.8063, 0.3036, 0.8202], ["O", 0.7855, 0.3632, 0.8589], ["O", 0.1209, 0.218, 0.8653], ["O", 0.3723, 0.0258, 0.9136], ["O", 0.239, 0.1009, 0.8279], ["O", 0.566, 0.4086, 0.7519], ["Al", 0.1595, 0.1382, 0.9454], ["Ti", 0.4166, 0.3972, 0.9311], ["Al", 0.2771, 0.2654, 0.8435], ["O", 0.6924, 0.5273, 0.8775], ["O", 0.6963, 0.8407, 0.9604], ["O", 0.1605, 0.8828, 0.6526], ["Al", 0.0745, 0.6475, 0.9347]]}, "structure_after_r2scan": {"lattice_angstrom": [[9.567, 5.524, 0.0], [-9.567, 5.524, 0.0], [0.0, 0.0, 45.854]], "sites_fractional": [["Ga", 0.9951, 0.4987, 0.6114], ["Ga", 0.1648, 0.8386, 0.6131], ["Ga", 0.9968, 0.0001, 0.611], ["Ga", 0.1633, 0.3343, 0.6117], ["Ga", 0.3323, 0.6657, 0.6122], ["Ga", 0.3322, 0.1683, 0.6125], ["Ga", 0.4964, 0.5005, 0.6114], ["Ga", 0.667, 0.836, 0.6124], ["Ga", 0.4961, 0.9999, 0.6131], ["Ga", 0.6643, 0.3354, 0.6078], ["Ga", 0.8329, 0.6689, 0.611], ["Ga", 0.8289, 0.1653, 0.6129], ["N", 0.1657, 0.6691, 0.5999], ["N", 0.3317, 0.0008, 0.598], ["N", 0.1643, 0.1679, 0.5986], ["N", 0.3302, 0.5008, 0.5975], ["N", 0.4974, 0.8335, 0.5985], ["N", 0.4968, 0.3356, 0.5969], ["N", 0.6646, 0.6676, 0.5986], ["N", 0.8317, 0.0013, 0.5972], ["N", 0.6625, 0.1654, 0.5975], ["N", 0.8315, 0.5031, 0.5965], ["N", 0.9989, 0.8348, 0.5974], ["N", 0.9961, 0.3324, 0.5982], ["Ga", 0.167, 0.6676, 0.556], ["Ga", 0.3335, 0.0001, 0.5556], ["Ga", 0.1665, 0.1669, 0.5556], ["Ga", 0.3329, 0.5002, 0.5551], ["Ga", 0.4998, 0.8337, 0.5557], ["Ga", 0.4989, 0.3335, 0.5548], ["Ga", 0.6665, 0.667, 0.5555], ["Ga", 0.8331, 0.0003, 0.5552], ["Ga", 0.666, 0.1654, 0.5551], ["Ga", 0.8336, 0.501, 0.5545], ["Ga", 0.0003, 0.8337, 0.5551], ["Ga", 0.9992, 0.3327, 0.5555], ["N", 0.0, 0.5, 0.5413], ["N", 0.1667, 0.8333, 0.5413], ["N", 0.0, 0.0, 0.5413], ["N", 0.1667, 0.3333, 0.5413], ["N", 0.3333, 0.6667, 0.5413], ["N", 0.3333, 0.1667, 0.5413], ["N", 0.5, 0.5, 0.5413], ["N", 0.6667, 0.8333, 0.5413], ["N", 0.5, 0.0, 0.5413], ["N", 0.6667, 0.3333, 0.5413], ["N", 0.8333, 0.6667, 0.5413], ["N", 0.8333, 0.1667, 0.5413], ["Ga", 0.0, 0.5, 0.4986], ["Ga", 0.1667, 0.8333, 0.4986], ["Ga", 0.0, 0.0, 0.4986], ["Ga", 0.1667, 0.3333, 0.4986], ["Ga", 0.3333, 0.6667, 0.4986], ["Ga", 0.3333, 0.1667, 0.4986], ["Ga", 0.5, 0.5, 0.4986], ["Ga", 0.6667, 0.8333, 0.4986], ["Ga", 0.5, 0.0, 0.4986], ["Ga", 0.6667, 0.3333, 0.4986], ["Ga", 0.8333, 0.6667, 0.4986], ["Ga", 0.8333, 0.1667, 0.4986], ["N", 0.1667, 0.6667, 0.4846], ["N", 0.3333, 1.0, 0.4846], ["N", 0.1667, 0.1667, 0.4846], ["N", 0.3333, 0.5, 0.4846], ["N", 0.5, 0.8333, 0.4846], ["N", 0.5, 0.3333, 0.4846], ["N", 0.6667, 0.6667, 0.4846], ["N", 0.8333, 1.0, 0.4846], ["N", 0.6667, 0.1667, 0.4846], ["N", 0.8333, 0.5, 0.4846], ["N", 0.0, 0.8333, 0.4846], ["N", 1.0, 0.3333, 0.4846], ["Ga", 0.1667, 0.6667, 0.442], ["Ga", 0.3333, 1.0, 0.442], ["Ga", 0.1667, 0.1667, 0.442], ["Ga", 0.3333, 0.5, 0.442], ["Ga", 0.5, 0.8333, 0.442], ["Ga", 0.5, 0.3333, 0.442], ["Ga", 0.6667, 0.6667, 0.442], ["Ga", 0.8333, 1.0, 0.442], ["Ga", 0.6667, 0.1667, 0.442], ["Ga", 0.8333, 0.5, 0.442], ["Ga", 0.0, 0.8333, 0.442], ["Ga", 1.0, 0.3333, 0.442], ["N", 0.0, 0.5, 0.428], ["N", 0.1667, 0.8333, 0.428], ["N", 0.0, 0.0, 0.428], ["N", 0.1667, 0.3333, 0.428], ["N", 0.3333, 0.6667, 0.428], ["N", 0.3333, 0.1667, 0.428], ["N", 0.5, 0.5, 0.428], ["N", 0.6667, 0.8333, 0.428], ["N", 0.5, 0.0, 0.428], ["N", 0.6667, 0.3333, 0.428], ["N", 0.8333, 0.6667, 0.428], ["N", 0.8333, 0.1667, 0.428], ["Ga", 0.0, 0.5, 0.3853], ["Ga", 0.1667, 0.8333, 0.3853], ["Ga", 0.0, 0.0, 0.3853], ["Ga", 0.1667, 0.3333, 0.3853], ["Ga", 0.3333, 0.6667, 0.3853], ["Ga", 0.3333, 0.1667, 0.3853], ["Ga", 0.5, 0.5, 0.3853], ["Ga", 0.6667, 0.8333, 0.3853], ["Ga", 0.5, 0.0, 0.3853], ["Ga", 0.6667, 0.3333, 0.3853], ["Ga", 0.8333, 0.6667, 0.3853], ["Ga", 0.8333, 0.1667, 0.3853], ["N", 0.1667, 0.6667, 0.3714], ["N", 0.3333, 1.0, 0.3714], ["N", 0.1667, 0.1667, 0.3714], ["N", 0.3333, 0.5, 0.3714], ["N", 0.5, 0.8333, 0.3714], ["N", 0.5, 0.3333, 0.3714], ["N", 0.6667, 0.6667, 0.3714], ["N", 0.8333, 1.0, 0.3714], ["N", 0.6667, 0.1667, 0.3714], ["N", 0.8333, 0.5, 0.3714], ["N", 0.0, 0.8333, 0.3714], ["N", 1.0, 0.3333, 0.3714], ["H", 0.3333, 1.0, 0.3491], ["H", 0.1667, 0.1667, 0.3491], ["H", 0.3333, 0.5, 0.3491], ["H", 0.5, 0.8333, 0.3491], ["H", 0.6667, 0.6667, 0.3491], ["H", 0.6667, 0.1667, 0.3491], ["H", 0.8333, 0.5, 0.3491], ["H", 0.0, 0.8333, 0.3491], ["H", 1.0, 0.3333, 0.3491], ["Ga", 0.0064, 0.501, 0.0006], ["Ga", 0.1684, 0.8275, 0.9971], ["Ga", 0.0052, 0.0012, 0.0022], ["Ga", 0.1587, 0.3205, 0.9981], ["Ga", 0.3389, 0.6674, 0.9972], ["Ga", 0.339, 0.169, 0.9992], ["Ga", 0.4979, 0.4975, 0.0005], ["Ga", 0.6714, 0.8369, 0.0009], ["Ga", 0.5054, 0.0037, 0.9989], ["Ga", 0.6683, 0.3347, 0.9995], ["Ga", 0.8344, 0.6654, 0.0078], ["Ga", 0.8352, 0.1749, 0.9977], ["N", 0.173, 0.6662, 0.0136], ["N", 0.3328, 0.9971, 0.0126], ["N", 0.1722, 0.1644, 0.0153], ["N", 0.328, 0.4947, 0.0125], ["N", 0.5045, 0.8351, 0.0137], ["N", 0.5036, 0.3355, 0.0144], ["N", 0.6668, 0.6667, 0.0145], ["N", 0.8376, 0.0063, 0.013], ["N", 0.6688, 0.1695, 0.0145], ["N", 0.8373, 0.4999, 0.0146], ["N", 0.0038, 0.8304, 0.0146], ["N", 0.0008, 0.333, 0.0139], ["Ga", 0.1683, 0.6671, 0.0559], ["Ga", 0.3332, 0.9997, 0.0554], ["Ga", 0.1687, 0.1678, 0.0569], ["Ga", 0.331, 0.4992, 0.0554], ["Ga", 0.4996, 0.8338, 0.0561], ["Ga", 0.5002, 0.333, 0.0565], ["Ga", 0.6648, 0.6665, 0.0575], ["Ga", 0.8338, 0.0022, 0.0561], ["Ga", 0.6668, 0.1665, 0.0562], ["Ga", 0.8336, 0.4976, 0.0574], ["Ga", 0.003, 0.8346, 0.0573], ["Ga", 0.0001, 0.3326, 0.0561], ["N", 0.0, 0.5, 0.0706], ["N", 0.1667, 0.8333, 0.0706], ["N", 0.0, 0.0, 0.0706], ["N", 0.1667, 0.3333, 0.0706], ["N", 0.3333, 0.6667, 0.0706], ["N", 0.3333, 0.1667, 0.0706], ["N", 0.5, 0.5, 0.0706], ["N", 0.6667, 0.8333, 0.0706], ["N", 0.5, 0.0, 0.0706], ["N", 0.6667, 0.3333, 0.0706], ["N", 0.8333, 0.6667, 0.0706], ["N", 0.8333, 0.1667, 0.0706], ["Ga", 0.0, 0.5, 0.1133], ["Ga", 0.1667, 0.8333, 0.1133], ["Ga", 0.0, 0.0, 0.1133], ["Ga", 0.1667, 0.3333, 0.1133], ["Ga", 0.3333, 0.6667, 0.1133], ["Ga", 0.3333, 0.1667, 0.1133], ["Ga", 0.5, 0.5, 0.1133], ["Ga", 0.6667, 0.8333, 0.1133], ["Ga", 0.5, 0.0, 0.1133], ["Ga", 0.6667, 0.3333, 0.1133], ["Ga", 0.8333, 0.6667, 0.1133], ["Ga", 0.8333, 0.1667, 0.1133], ["N", 0.1667, 0.6667, 0.1272], ["N", 0.3333, 1.0, 0.1272], ["N", 0.1667, 0.1667, 0.1272], ["N", 0.3333, 0.5, 0.1272], ["N", 0.5, 0.8333, 0.1272], ["N", 0.5, 0.3333, 0.1272], ["N", 0.6667, 0.6667, 0.1272], ["N", 0.8333, 1.0, 0.1272], ["N", 0.6667, 0.1667, 0.1272], ["N", 0.8333, 0.5, 0.1272], ["N", 0.0, 0.8333, 0.1272], ["N", 1.0, 0.3333, 0.1272], ["Ga", 0.1667, 0.6667, 0.1699], ["Ga", 0.3333, 1.0, 0.1699], ["Ga", 0.1667, 0.1667, 0.1699], ["Ga", 0.3333, 0.5, 0.1699], ["Ga", 0.5, 0.8333, 0.1699], ["Ga", 0.5, 0.3333, 0.1699], ["Ga", 0.6667, 0.6667, 0.1699], ["Ga", 0.8333, 1.0, 0.1699], ["Ga", 0.6667, 0.1667, 0.1699], ["Ga", 0.8333, 0.5, 0.1699], ["Ga", 0.0, 0.8333, 0.1699], ["Ga", 1.0, 0.3333, 0.1699], ["N", 0.0, 0.5, 0.1839], ["N", 0.1667, 0.8333, 0.1839], ["N", 0.0, 0.0, 0.1839], ["N", 0.1667, 0.3333, 0.1839], ["N", 0.3333, 0.6667, 0.1839], ["N", 0.3333, 0.1667, 0.1839], ["N", 0.5, 0.5, 0.1839], ["N", 0.6667, 0.8333, 0.1839], ["N", 0.5, 0.0, 0.1839], ["N", 0.6667, 0.3333, 0.1839], ["N", 0.8333, 0.6667, 0.1839], ["N", 0.8333, 0.1667, 0.1839], ["Ga", 0.0, 0.5, 0.2266], ["Ga", 0.1667, 0.8333, 0.2266], ["Ga", 0.0, 0.0, 0.2266], ["Ga", 0.1667, 0.3333, 0.2266], ["Ga", 0.3333, 0.6667, 0.2266], ["Ga", 0.3333, 0.1667, 0.2266], ["Ga", 0.5, 0.5, 0.2266], ["Ga", 0.6667, 0.8333, 0.2266], ["Ga", 0.5, 0.0, 0.2266], ["Ga", 0.6667, 0.3333, 0.2266], ["Ga", 0.8333, 0.6667, 0.2266], ["Ga", 0.8333, 0.1667, 0.2266], ["N", 0.1667, 0.6667, 0.2405], ["N", 0.3333, 1.0, 0.2405], ["N", 0.1667, 0.1667, 0.2405], ["N", 0.3333, 0.5, 0.2405], ["N", 0.5, 0.8333, 0.2405], ["N", 0.5, 0.3333, 0.2405], ["N", 0.6667, 0.6667, 0.2405], ["N", 0.8333, 1.0, 0.2405], ["N", 0.6667, 0.1667, 0.2405], ["N", 0.8333, 0.5, 0.2405], ["N", 0.0, 0.8333, 0.2405], ["N", 1.0, 0.3333, 0.2405], ["H", 0.3333, 1.0, 0.2628], ["H", 0.1667, 0.1667, 0.2628], ["H", 0.3333, 0.5, 0.2628], ["H", 0.5, 0.8333, 0.2628], ["H", 0.6667, 0.6667, 0.2628], ["H", 0.6667, 0.1667, 0.2628], ["H", 0.8333, 0.5, 0.2628], ["H", 0.0, 0.8333, 0.2628], ["H", 1.0, 0.3333, 0.2628], ["Ti", 0.8294, 0.9981, 0.6718], ["O", 0.3225, 0.8816, 0.8466], ["Ti", 0.8674, 0.917, 0.9364], ["N", 0.1824, 0.74, 0.7427], ["O", 0.6627, 0.4648, 0.6962], ["O", 0.8657, 0.1525, 0.8017], ["Ti", 0.6305, 0.321, 0.7249], ["Ti", 0.6947, 0.0695, 0.9284], ["O", 0.229, 0.9678, 0.7071], ["N", 0.3452, 0.1926, 0.9576], ["O", 0.9904, 0.4936, 0.9605], ["N", 0.3509, 0.1786, 0.653], ["O", 0.8525, 0.102, 0.7095], ["O", 0.8101, 0.2062, 0.9587], ["O", 0.3575, 0.3582, 0.6983], ["Al", 0.2848, 0.4595, 0.7952], ["O", 0.7029, 0.8543, 0.8132], ["O", 0.6231, 0.9869, 0.8566], ["Ti", 0.8757, 0.2801, 0.7259], ["O", 0.9855, 0.0104, 0.8059], ["O", 0.6893, 0.2282, 0.9128], ["Al", 0.5975, 0.0822, 0.7709], ["O", 0.4049, 0.7105, 0.7558], ["O", 0.3584, 0.661, 0.6541], ["O", 0.8869, 0.9813, 0.8591], ["N", 0.5166, 0.0244, 0.9579], ["N", 0.9079, 0.8822, 0.7038], ["Al", 0.2684, 0.935, 0.7438], ["Ti", 0.228, 0.6069, 0.7483], ["Ti", 0.1761, 0.7612, 0.8701], ["O", 0.9693, 0.3069, 0.8421], ["Al", 0.0668, 0.5836, 0.813], ["O", 0.8727, 0.9284, 0.7565], ["N", 0.8267, 0.7817, 0.9092], ["Ti", 0.4765, 0.1543, 0.9364], ["Ti", 0.0102, 0.1742, 0.831], ["O", 0.2473, 0.5012, 0.7105], ["O", 0.1732, 0.3636, 0.6519], ["Ti", 0.5288, 0.709, 0.9366], ["O", 0.6651, 0.3368, 0.6488], ["O", 0.6764, 0.3555, 0.9601], ["O", 0.0938, 0.2116, 0.7337], ["Al", 0.9625, 0.0443, 0.7275], ["Ti", 0.3438, 0.0343, 0.6756], ["O", 0.4291, 0.3981, 0.8535], ["N", 0.4916, 0.9946, 0.6561], ["O", 0.8777, 0.6541, 0.7513], ["O", 0.0701, 0.0359, 0.9118], ["N", 0.5076, 0.1892, 0.6968], ["O", 0.4818, 0.5562, 0.908], ["O", 0.6628, 0.9654, 0.7653], ["O", 0.6332, 0.6886, 0.7446], ["N", 0.8828, 0.4547, 0.8008], ["Al", 0.5472, 0.5358, 0.8745], ["O", 0.8505, 0.6749, 0.6518], ["O", 0.0131, 0.7891, 0.8733], ["O", 0.5169, 0.1793, 0.8622], ["O", 0.02, 0.9679, 0.9633], ["Ti", 0.9907, 0.8249, 0.6748], ["N", 0.8013, 0.1424, 0.6539], ["O", 0.6176, 0.6986, 0.8555], ["Al", 0.8139, 0.9823, 0.788], ["O", 0.1964, 0.303, 0.8148], ["Ti", 0.3867, 0.8598, 0.9334], ["Ti", 0.1143, 0.9518, 0.8045], ["Ti", 0.5015, 0.0368, 0.8431], ["O", 0.1736, 0.9799, 0.7683], ["O", 0.7028, 0.6025, 0.7961], ["Al", 0.9664, 0.9168, 0.884], ["O", 0.4997, 0.5188, 0.9608], ["Ti", 0.3127, 0.4819, 0.6731], ["N", 0.6683, 0.8525, 0.6537], ["O", 0.4416, 0.0226, 0.7537], ["N", 0.9171, 0.5295, 0.9103], ["N", 0.3807, 0.7013, 0.9567], ["O", 0.0016, 0.4637, 0.7365], ["N", 0.5468, 0.8687, 0.9164], ["O", 0.3409, 0.4284, 0.76], ["O", 0.0968, 0.233, 0.9628], ["O", 0.7212, 0.2341, 0.7492], ["O", 0.4729, 0.4832, 0.6517], ["Al", 0.8171, 0.7677, 0.7375], ["O", 0.5154, 0.3188, 0.9107], ["Al", 0.6225, 0.6736, 0.8176], ["Ti", 0.4835, 0.3366, 0.6748], ["O", 0.6135, 0.1389, 0.8079], ["Al", 0.6448, 0.3238, 0.8828], ["Al", 0.7057, 0.8895, 0.8522], ["O", 0.2394, 0.2952, 0.9181], ["Al", 0.5391, 0.526, 0.7674], ["N", 0.8573, 0.0662, 0.9174], ["Al", 0.8246, 0.3704, 0.9408], ["Al", 0.2536, 0.3544, 0.7279], ["Al", 0.8598, 0.604, 0.7903], ["Al", 0.8542, 0.641, 0.8943], ["O", 0.9575, 0.4923, 0.6501], ["O", 0.2137, 0.7223, 0.9076], ["O", 0.1823, 0.544, 0.7903], ["O", 0.0297, 0.7349, 0.8049], ["Ti", 0.0526, 0.2179, 0.9038], ["O", 0.4654, 0.5684, 0.8005], ["O", 0.0183, 0.3543, 0.8992], ["Ti", 0.5065, 0.8336, 0.67], ["N", 0.0925, 0.5923, 0.8525], ["O", 0.9689, 0.9785, 0.6514], ["Ti", 0.8377, 0.5051, 0.6736], ["Ti", 0.6665, 0.1867, 0.6687], ["Al", 0.571, 0.8145, 0.7435], ["Al", 0.963, 0.4455, 0.8761], ["O", 0.9669, 0.6577, 0.6966], ["O", 0.1649, 0.7869, 0.958], ["Al", 0.0033, 0.6275, 0.7324], ["O", 0.5555, 0.8552, 0.7069], ["N", 0.7959, 0.3304, 0.6972], ["Ti", 0.8107, 0.2891, 0.8208], ["O", 0.79, 0.3504, 0.8593], ["O", 0.1246, 0.2047, 0.8652], ["O", 0.3724, 0.0123, 0.9134], ["O", 0.2412, 0.0852, 0.8285], ["O", 0.5704, 0.3959, 0.7519], ["Al", 0.1614, 0.129, 0.9455], ["Ti", 0.4194, 0.386, 0.9312], ["Al", 0.2805, 0.251, 0.8436], ["O", 0.6951, 0.5127, 0.8777], ["O", 0.6985, 0.8314, 0.9605], ["O", 0.162, 0.8762, 0.6529], ["Al", 0.0765, 0.6362, 0.9349]]}, "definitions": "The barrier for holes is the channel's valence edge less the insulator's, and that for electrons is the insulator's conduction edge less the channel's. By our own rule, the glass's valence edge passes over one filled level for every 20 anions, which in oxides usually puts it 0.2 to 0.7 eV under the highest, and with nitrogen can put it further. Its conduction edge passes over up to as many empty levels that are spread over fewer than ten atoms.", "run_times": ["r²SCAN and HSE06 on the channel's crystal (4 atoms): 11 s on 16 vCPUs (Intel Xeon).", "melt, quench and vibrations of the glass with PET-MAD, 6 runs (114 atoms): 3,258 to 14,313 s each on 4 vCPUs (AMD EPYC).", "r²SCAN relaxation of the glass in the DFT code, 6 runs (114 atoms): 210 to 437 s each on 16 vCPUs (AMD EPYC, Intel Xeon).", "levels of the glass in the DFT code, once with HSE06 and twice with dielectric-dependent PBE0, 6 runs (114 atoms): 281 to 452 s each on 16 vCPUs (AMD EPYC, Intel Xeon).", "melt and quench of the insulator on the channel with PET-MAD, 10 runs (295 atoms): 728 to 14,176 s each on 16 vCPUs (AMD EPYC, Intel Xeon).", "r²SCAN relaxation of the stack in the DFT code, 10 runs (385 atoms): 306 to 834 s each on 16 vCPUs (AMD EPYC, Intel Xeon)."]}